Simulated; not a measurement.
{"formula": "CsY(SeO3)2", "space_group": "Pa-3", "property": "electric field gradients and quadrupole couplings", "method": {"name": "r²SCAN", "program": "dft", "known_error": "In our tests on 74 crystals, 83 quadrupole couplings of various elements lay typically 10% from the measured ones, and within 25% four times in five, though small ones can be far off."}, "notes": ["The gradients are for atoms at rest. Vzz is the tensor's principal value of largest size. A coupling is the size of eQVzz/h, for the isotope's tabulated quadrupole moment Q (Stone, IAEA, INDC(NDS)-0833, 2021).", "The remaining notes are on the crystal's structure and ground state.", "The gap in r²SCAN is typically 20 to 30% too narrow, by our tests."], "values": {"sites": {"Cs": {"Vzz_1e21_V_per_m2": -7.22, "asymmetry": 0.0, "isotope": "133Cs", "quadrupole_coupling_size_MHz": 0.598, "highest_NQR_line_MHz": 0.128}, "Y": {"Vzz_1e21_V_per_m2": 3.68, "asymmetry": 0.0}, "Se": {"Vzz_1e21_V_per_m2": -35.1, "asymmetry": 0.0}, "O": {"Vzz_1e21_V_per_m2": 13.3, "asymmetry": 0.08, "Vzz_axis": "towards a neighbouring Se", "isotope": "17O", "quadrupole_coupling_size_MHz": 8.26, "highest_NQR_line_MHz": 2.47}}}, "structure": {"cell": {"a": 8.857}, "sites": [["Cs", "4a", 0, 0, 0], ["Y", "4b", 0.5, 0.5, 0.5], ["Se", "8c", 0.2379, 0.2379, 0.2379], ["O", "24d", 0.0821, 0.1796, 0.6614]], "relaxed_in": "r²SCAN", "starting_structure": "a measured one from the Crystallography Open Database"}, "ground_state": {"method": "r²SCAN", "program": "dft", "energy_above_hull_meV_per_atom": 0, "magnetic_order": "none"}, "notes_on_the_results": {"notes": ["Among the atoms of O, Vzz lies along 12 different directions.", "By Löwdin's projections, O's p orbital along the axis of Vzz holds 1.41 electrons, and the two across it 1.78 each on average. These counts move charge from anions to cations, so they compare only between sites with like neighbours, and to about 0.03 electron. In our tests such counts followed large changes of a gradient, but not always those of about 10%."]}, "run_times": {"this_property": ["r²SCAN single point with electric field gradients (40 atoms, 54 k-points): 10 s on 16 vCPUs (AMD EPYC).", "r²SCAN single point (40 atoms, 54 k-points): 16 s on 16 vCPUs (AMD EPYC).", "Together these used 6.9 vCPU-minutes."]}}